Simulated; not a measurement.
{"formula": "TiNb2Sn", "space_group": "P4_2/mmc", "property": "electric field gradients and quadrupole couplings", "method": {"name": "r²SCAN", "program": "dft", "known_error": "In our tests on 74 crystals, none a known magnet or with a U, 83 quadrupole couplings lay typically 10% from the measured ones, but small ones can be far off, and in four salts with nearly degenerate d orbitals Fe's Mössbauer splittings were mostly 1.6 to 3 times too large."}, "notes": ["The gradients are for atoms at rest. Vzz is the tensor's principal value of largest size. A coupling is the size of eQVzz/h, for the isotope's tabulated quadrupole moment Q (Stone, IAEA, INDC(NDS)-0833, 2021).", "Spin–orbit coupling is left out, which can move the gradients at and beside Sn. In our tests it moved some heavy elements' by next to nothing, and Bi's in Bi₂Se₃ by over half.", "The gradients are those of the magnetic state, whose order, uneven filling of the orbitals or slight distortion can give a site a gradient or an asymmetry that the structure's symmetry forbids. Where it makes a site's atoms differ, the largest is given. An NQR line leaves out the hyperfine field of that order, which would split it.", "The remaining notes are on the crystal's structure and ground state.", "r²SCAN can give a metal moments that are too large, or that the real one lacks, and can choose the wrong order."], "caution": "Some of these results are doubtful; see the notes after them.", "structure": {"cell": {"a": 5.265, "c": 5.332}, "sites": [["Ti", "2e", 0, 0, 0.25], ["Nb", "4k", 0.2496, 0.5, 0.5], ["Sn", "2c", 0, 0.5, 0]], "relaxed_in": "r²SCAN", "starting_structure": "a calculated one from the Open Quantum Materials Database"}, "values": {"sites": {"Ti": {"Vzz_1e21_V_per_m2": 1.06, "asymmetry": 0.0, "isotope": "49Ti", "quadrupole_coupling_size_MHz": 6.31, "highest_NQR_line_MHz": 1.35}, "Nb": {"Vzz_1e21_V_per_m2": 5.22, "asymmetry": 0.26, "Vzz_axis": "at right angles to c (towards a neighbouring Nb)", "isotope": "93Nb", "quadrupole_coupling_size_MHz": 40.4, "highest_NQR_line_MHz": 6.69}, "Sn": {"Vzz_1e21_V_per_m2": -1.32, "asymmetry": 0.65}}}, "ground_state": {"method": "r²SCAN", "program": "dft", "energy_above_hull_meV_per_atom": 44, "magnetic_order": "ferromagnetic"}, "notes_on_the_results": {"notes": ["By Löwdin's projections, Nb's d orbitals hold 4.45 electrons, and dxy + dx²−y² − (dxz + dyz)/2 − dz² is −0.07, with z along the axis of Vzz. These counts move charge from anions to cations, so they compare only between sites with like neighbours, and to about 0.03 electron. A positive imbalance makes Vzz more positive, but uneven p orbitals, which aren't counted, often outweigh it.", "At Ti and Sn, a coarser mesh of k-points may change the gradient by up to a quarter, or by 0.04 × 10²¹ V/m² where it is small.", "The remaining notes are on the crystal's structure and ground state.", "Another structure of this formula, one from OQMD in space group Ama2, lies 6 meV per atom below the crystal."]}, "run_times": {"this_property": ["r²SCAN single point with electric field gradients, 2 runs (8 atoms, spin-polarised): 47 s (1,296 k-points) and 86 s (2,662 k-points) on 16 vCPUs.", "r²SCAN single point (8 atoms, 768 k-points, spin-polarised): 2.0 min on 4 vCPUs (AMD EPYC).", "Together these used 44 vCPU-minutes."]}}